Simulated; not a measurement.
{"formula": "ZnInON", "space_group": "Pca2_1", "property": "Raman spectrum", "method": {"name": "harmonic modes at Γ, from force constants, Born charges and Raman tensors by perturbation theory in r²SCAN, with Placzek's formula for a powder's areas at 532 nm and 300 K, off resonance", "program": "The DFT code, with our own scripts for the modes, their symmetries and their areas", "known_error": "In our tests on 40 insulators, half of 110 measured Raman lines were met within 1.4%, and nine in ten within 7%."}, "notes": ["Strongest means of largest area. Widths aren't calculated, and a narrow line may stand taller.", "Only a few kinds of bond are examined in naming a mode's motion, so it may also stretch others.", "The remaining notes are on the crystal's structure and ground state.", "The gap of an oxide of Zn, Cd, In or tetravalent Sn in r²SCAN is often half the real one."], "caution": "Some of these results are doubtful; see the notes after them.", "values": {"lines_allowed_by_symmetry": 45, "strongest_line_cm-1": null, "strongest_line_percent_of_area": null, "strongest_line_efficiency_1e-9_per_cm_per_sr": null, "total_efficiency_1e-9_per_cm_per_sr": null, "lines": [{"frequency_cm-1": 85, "symmetry": "B1", "area_percent_of_strongest": null, "kinetic_energy_and_motion": "In 60%, Zn 30%"}, {"frequency_cm-1": 90, "symmetry": "A2", "area_percent_of_strongest": null, "kinetic_energy_and_motion": "In 61%, Zn 29%"}, {"frequency_cm-1": 92, "symmetry": "A1", "area_percent_of_strongest": null, "kinetic_energy_and_motion": "In 56%, Zn 34%"}, {"frequency_cm-1": 115, "symmetry": "B2", "area_percent_of_strongest": null, "kinetic_energy_and_motion": "In 54%, Zn 39%"}, {"frequency_cm-1": 116, "symmetry": "A1", "area_percent_of_strongest": null, "kinetic_energy_and_motion": "Zn 56%, In 37%"}, {"frequency_cm-1": 120, "symmetry": "A2", "area_percent_of_strongest": null, "kinetic_energy_and_motion": "In 51%, Zn 42%"}, {"frequency_cm-1": 123, "symmetry": "B1", "area_percent_of_strongest": null, "kinetic_energy_and_motion": "Zn 58%, In 34%"}, {"frequency_cm-1": 123, "symmetry": "A2", "area_percent_of_strongest": null, "kinetic_energy_and_motion": "In 53%, Zn 39%"}, {"frequency_cm-1": 129, "symmetry": "A1", "area_percent_of_strongest": null, "kinetic_energy_and_motion": "In 59%, Zn 33%"}, {"frequency_cm-1": 155, "symmetry": "B2", "area_percent_of_strongest": null, "kinetic_energy_and_motion": "Zn 58%, In 38%"}, {"frequency_cm-1": 157, "symmetry": "A2", "area_percent_of_strongest": null, "kinetic_energy_and_motion": "Zn 55%, In 41%"}, {"frequency_cm-1": 157, "symmetry": "A1", "area_percent_of_strongest": null, "kinetic_energy_and_motion": "Zn 55%, In 40%"}, {"frequency_cm-1": 158, "symmetry": "B1", "area_percent_of_strongest": null, "kinetic_energy_and_motion": "In 50%, Zn 46%"}, {"frequency_cm-1": 158, "symmetry": "B2", "area_percent_of_strongest": null, "kinetic_energy_and_motion": "In 60%, Zn 35%"}, {"frequency_cm-1": 203, "symmetry": "B2", "area_percent_of_strongest": null, "kinetic_energy_and_motion": "Zn 59%, In 35%"}, {"frequency_cm-1": 204, "symmetry": "A1", "area_percent_of_strongest": null, "kinetic_energy_and_motion": "Zn 65%, In 29%"}, {"frequency_cm-1": 217, "symmetry": "A2", "area_percent_of_strongest": null, "kinetic_energy_and_motion": "Zn 67%, In 30%"}, {"frequency_cm-1": 219, "symmetry": "B1", "area_percent_of_strongest": null, "kinetic_energy_and_motion": "Zn 67%, In 32%"}, {"frequency_cm-1": 220, "symmetry": "A2", "area_percent_of_strongest": null, "kinetic_energy_and_motion": "Zn 52%, In 47%"}, {"frequency_cm-1": 232, "symmetry": "B2", "area_percent_of_strongest": null, "kinetic_energy_and_motion": "Zn 60%, In 39%"}, {"frequency_cm-1": 235, "symmetry": "B1", "area_percent_of_strongest": null, "kinetic_energy_and_motion": "In 51%, Zn 49%"}, {"frequency_cm-1": 337, "symmetry": "A1", "area_percent_of_strongest": null, "kinetic_energy_and_motion": "O 84%; stretches Zn–O"}, {"frequency_cm-1": 377, "symmetry": "B1", "area_percent_of_strongest": null, "kinetic_energy_and_motion": "O 83%; stretches Zn–O"}, {"frequency_cm-1": 391, "symmetry": "B2", "area_percent_of_strongest": null, "kinetic_energy_and_motion": "O 92%; stretches Zn–O"}, {"frequency_cm-1": 392, "symmetry": "A2", "area_percent_of_strongest": null, "kinetic_energy_and_motion": "O 92%; stretches Zn–O"}, {"frequency_cm-1": 401, "symmetry": "A1", "area_percent_of_strongest": null, "kinetic_energy_and_motion": "O 87%; stretches Zn–O"}, {"frequency_cm-1": 413, "symmetry": "B2", "area_percent_of_strongest": null, "kinetic_energy_and_motion": "O 76%; stretches Zn–O"}, {"frequency_cm-1": 432, "symmetry": "A2", "area_percent_of_strongest": null, "kinetic_energy_and_motion": "O 86%"}, {"frequency_cm-1": 436, "symmetry": "B1", "area_percent_of_strongest": null, "kinetic_energy_and_motion": "O 86%"}, {"frequency_cm-1": 448, "symmetry": "A2", "area_percent_of_strongest": null, "kinetic_energy_and_motion": "O 90%; stretches Zn–O"}, {"frequency_cm-1": 452, "symmetry": "B1", "area_percent_of_strongest": null, "kinetic_energy_and_motion": "O 96%; stretches Zn–O"}, {"frequency_cm-1": 469, "symmetry": "A1", "area_percent_of_strongest": null, "kinetic_energy_and_motion": "O 87%"}, {"frequency_cm-1": 471, "symmetry": "B2", "area_percent_of_strongest": null, "kinetic_energy_and_motion": "O 92%; stretches Zn–O"}, {"frequency_cm-1": 494, "symmetry": "A1", "area_percent_of_strongest": null, "kinetic_energy_and_motion": "N 88%"}, {"frequency_cm-1": 521, "symmetry": "B1", "area_percent_of_strongest": null, "kinetic_energy_and_motion": "N 88%"}, {"frequency_cm-1": 545, "symmetry": "B2", "area_percent_of_strongest": null, "kinetic_energy_and_motion": "N 92%"}, {"frequency_cm-1": 545, "symmetry": "A2", "area_percent_of_strongest": null, "kinetic_energy_and_motion": "N 93%"}, {"frequency_cm-1": 546, "symmetry": "A1", "area_percent_of_strongest": null, "kinetic_energy_and_motion": "N 89%"}, {"frequency_cm-1": 564, "symmetry": "A2", "area_percent_of_strongest": null, "kinetic_energy_and_motion": "N 89%"}, {"frequency_cm-1": 568, "symmetry": "B1", "area_percent_of_strongest": null, "kinetic_energy_and_motion": "N 89%; stretches Zn–N"}, {"frequency_cm-1": 578, "symmetry": "A2", "area_percent_of_strongest": null, "kinetic_energy_and_motion": "N 90%"}, {"frequency_cm-1": 581, "symmetry": "B2", "area_percent_of_strongest": null, "kinetic_energy_and_motion": "N 85%"}, {"frequency_cm-1": 590, "symmetry": "B1", "area_percent_of_strongest": null, "kinetic_energy_and_motion": "N 94%"}, {"frequency_cm-1": 595, "symmetry": "A1", "area_percent_of_strongest": null, "kinetic_energy_and_motion": "N 89%; stretches Zn–N"}, {"frequency_cm-1": 599, "symmetry": "B2", "area_percent_of_strongest": null, "kinetic_energy_and_motion": "N 90%; stretches Zn–N"}], "optical_modes_by_where_symmetry_allows_them": {"Raman": "12A2", "Raman and infrared": "11A1 + 11B1 + 11B2"}, "mean_electronic_permittivity": 6.76}, "structure": {"cell": {"a": 5.875, "b": 6.817, "c": 5.464}, "sites": [["Zn", "4a", 0.0842, 0.1222, 0], ["In", "4a", 0.0801, 0.6324, 0.0019], ["O", "4a", 0.0925, 0.1096, 0.6263], ["N", "4a", 0.0721, 0.6387, 0.6116]], "relaxed_in": "r²SCAN", "starting_structure": "a calculated one from the Open Quantum Materials Database"}, "ground_state": {"method": "r²SCAN", "program": "dft", "energy_above_hull_meV_per_atom": 33, "magnetic_order": "none"}, "notes_on_the_results": {"notes": ["In r²SCAN the least direct gap is only 0.52 eV, under our limit of 0.7 eV, below which a response of third order depends strongly on the gap, and may not be converged. So the lines' areas are unsettled, and nothing that rests on them counts as a value.", "By the unsettled areas, the line of largest area, at 204 cm⁻¹ and of symmetry A1, has an efficiency of 2675 × 10⁻⁹ per cm and steradian, and 38% of the area of all the transverse lines. Together, they have 7115 × 10⁻⁹ per cm and steradian.", "In the vibration at 204 cm⁻¹, with the largest move of an atom taken as 0.1 Å, the first-order changes of length include +0.05 Å for Zn–N (1.97 Å long), −0.06 to −0.04 Å for Zn–O (2.01 to 2.04 Å long, and changing most at 2.01) and +0.03 to +0.04 Å for In–N (2.13 to 2.14 Å long).", "With a least direct gap of only 0.52 eV in r²SCAN, the Raman strengths are rough, and in our test a gap of 1.2 eV gave ZnO the wrong strongest line. They grow fast as a gap narrows, so any error in the gap shows in them, and a laser of 2.33 eV that is near the real gap, or above it, gives other strengths, by resonance.", "Polar modes are given at their transverse frequencies, with only the Raman area that is scattered within about 15 cm⁻¹ of those. Their longitudinal and oblique waves scatter at other frequencies, up to 615 cm⁻¹, and are left out of the lines, the total and the shares.", "A separate calculation of its harmonic spectrum, by frozen waves, found no imaginary mode at its own wavevectors."]}, "run_times": {"this_property": ["r²SCAN DFPT Γ-point phonons, permittivity and Born charges with their ground state (16 atoms, 200 k-points, further k-points of its own for the field's response): 2.8 min on 16 vCPUs (AMD EPYC).", "r²SCAN DFPT Raman tensors and χ⁽²⁾ with their ground state (16 atoms, 80 k-points, 630-point k-mesh for the density and further k-points of its own for the field's response): 14 min on 16 vCPUs (AMD EPYC).", "Together these used 4.4 vCPU-hours."]}}